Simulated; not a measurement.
{"formula": "DyAsO4", "space_group": "I4_1/amd", "property": "orbital make-up of the electronic states", "method": {"name": "r²SCAN, with Löwdin's projections of the states", "program": "our DFT code", "known_error": "In our tests on 61 crystals, our DFT code and VASP agreed within 0.05 eV on a centre and 1 point on a share nine times in ten, but another choice of orbitals often changes a share by 10 to 60% of itself, and typically moves a centre by 0.1 eV, or by 0.3 for an early metal's d and 0.7 for a metal's p."}, "notes": ["Our DFT code projects the states on free atoms' orbitals, made orthogonal by Löwdin's method, and our own script averages over energy, so counts and shares are approximate.", "A shell's centre is the mean energy of the middle 80% of its filled states, over all its element's atoms, and its marks are the means around their 10% and 90% points. Its count includes its share of the bonds, so a formally empty shell has one too.", "What a shell has below the lowest energy that is counted, as in the 2s bands of N, O and F, is left out, so its count can be short.", "Energies are from the valence-band top, and states are counted down to −12 eV, or −17 for As 4s. A shell may have gaps between its marks, so its centre is a mean and needn't be a level. Weight in a distant band can pull a mark far out, and the centre too.", "The shares of the highest filled and the lowest empty state are means over any states that are degenerate with them. Those within 0.3 eV can differ, since a flatter band nearby can outweigh that state.", "The d shell of Dy is wide enough to take in part of the neighbours' states, so its weight in the filled states can be too high.", "The remaining notes are on the crystal's structure and ground state.", "Dy is calculated as trivalent, with its 4f electrons held in the core, so their moment and levels are left out. Its PAW file is pslibrary's, regenerated with an added f projector that was set by agreement with VASP.", "The gap in r²SCAN is usually too narrow, but the 4f levels that are left out, above all Pr's and Tb's, can really lie inside a wide gap, and make the real one narrower still."], "caution": "Some of these results are doubtful; see the notes after them.", "structure": {"origin_choice": 2, "cell": {"a": 7.058, "c": 6.285}, "sites": [["Dy", "4a", 0, 0.75, 0.125], ["As", "4b", 0, 0.25, 0.375], ["O", "16h", 0, 0.0684, 0.2005]], "relaxed_in": "r²SCAN", "starting_structure": "a measured one from the Crystallography Open Database"}, "values": {"filled_shells": {"Dy 5d": {"electrons_per_atom": 1.1, "centre_eV": -2.73, "lower_mark_eV": -5.6, "upper_mark_eV": -0.9}, "As 4s": {"electrons_per_atom": 0.5, "centre_eV": -7.86, "lower_mark_eV": -8.3, "upper_mark_eV": -7.2}, "As 4p": {"electrons_per_atom": 1.2, "centre_eV": -4.37, "lower_mark_eV": -5.0, "upper_mark_eV": -3.0}, "O 2p": {"electrons_per_atom": 4.9, "centre_eV": -1.97, "lower_mark_eV": -5.1, "upper_mark_eV": -0.4}}, "shares_within_0.3_eV_of_the_valence_band_top_percent": {"O 2p": 98, "Dy 5d": 1, "the rest": 1}, "shares_within_0.3_eV_of_the_conduction_band_bottom_percent": {"As 4s": 28, "O 2p": 19, "Dy 5d": 6, "the rest": 47}, "shares_of_the_highest_filled_state_percent": {"O 2p": 99, "the rest": 1}, "shares_of_the_lowest_empty_state_percent": {"As 4s": 27, "O 2p": 17, "Dy 5d": 5, "the rest": 50}}, "ground_state": {"method": "r²SCAN", "program": "our DFT code", "energy_above_hull_meV_per_atom": 0, "magnetic_order_without_4f_moments": "none"}, "notes_on_the_results": {"notes": ["The rest of the states lies in shells that aren't named, such as most elements' outer s, or in no orbital, as between the atoms. At the conduction-band bottom it is so large that the named shells are a poor description. Most metals' empty p shells aren't projected on, so their neighbours' counts and shares take in part of that weight."]}, "run_times": {"this_property": ["Our DFT code, r²SCAN single point with density of states (12 atoms, 6×6×6 k-mesh, 12×12×12 k-mesh for the density of states): 14 s on 16 vCPUs (AMD EPYC)."]}}